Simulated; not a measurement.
{"formula": "MnCu7", "space_group": "Fm-3m", "property": "dilute substitutional solute", "of": {"solute": "Ru"}, "method": {"name": "r²SCAN supercell, relaxed in a fixed cell and corrected for its strain", "program": "dft", "known_error": "In pure non-magnetic metals, plain r²SCAN missed 22 measured heats of solution by 0.13 eV on average and up to 0.5, 32 changes of volume by 0.6 Å³ and up to 3.8, with transition metals' the worst, and 18 bindings with a vacancy by 0.07 eV and up to 0.2, and all three heats at saturation were 0.3 to 0.7 eV too high; no compound was checked; no magnet was checked in this functional."}, "notes": ["Those differ slightly, which adds to the error of any difference between the runs, and can by itself fail a check.", "One atom of Ru took the place of one of Cu or Mn in an antiferromagnetic supercell of 64 atoms that repeats every 10.2 Å, and the atoms were relaxed in the fixed cell. Each of four unlike sites was calculated.", "No site between the atoms was calculated. Each relaxation kept its starting symmetry, so a lower form with less would have been missed. Zero-point motion and the entropy of vibrations are left out.", "An element's sites are numbered in the order in which the structure lists them.", "The remaining notes are on the crystal's structure and ground state.", "r²SCAN can give a metal moments that are too large, or that the real one lacks, and can choose the wrong order."], "caution": "The crystal's structure or ground state is in some doubt; see the notes after the results.", "values": {"replaces": "Cu", "site": ["Cu", "24d", 0, 0.25, 0.25], "heat_of_solution_from_its_element_eV": 0.33, "chemical_potential_of_the_replaced_atom_for_that_heat_from_its_element_eV": 0.0, "heat_of_solution_at_saturation_eV": 0.4, "change_of_volume_Å3_per_solute_atom": 1.9}, "structure": {"cell": {"a": 7.248}, "sites": [["Mn", "4a", 0, 0, 0], ["Cu", "4b", 0.5, 0.5, 0.5], ["Cu", "24d", 0, 0.25, 0.25]], "relaxed_in": "r²SCAN", "starting_structure": "an ordered model of a disordered alloy, made by putting other elements into a structure from the Materials Project or the Crystallography Open Database and relaxing it with the learned potential PET-OMat"}, "ground_state": {"method": "r²SCAN", "program": "dft", "energy_above_hull_meV_per_atom": 37, "magnetic_order": "antiferromagnetic"}, "notes_on_the_results": {"notes": ["Its heat of solution on Cu2 is 0.33 eV, counted from hcp Ru (space group P6_3/mmc). That is for the growth of the host that favours the solute most, with a chemical potential, counted from the element at 0 K, of 0.00 eV for Cu, in equilibrium with solid MnCu₄ (structure by analogy). It would be 0.42 eV on Cu2, 0.82 eV on Mn and 0.88 eV on Cu1, in the growth that favours each. At saturation the heat on Cu2 is 0.40 eV, with chemical potentials, counted from the elements at 0 K, of −0.07 eV for Ru and 0.00 eV for Cu, in equilibrium with elemental Cu and solid Mn₃Ru from our own calculations. That heat depends on how stable solid Mn₃Ru really is, for which only a predicted structure was used. The higher that is, the less dissolves. The host lies 37 meV per atom above its competing phases, which set the chemical potentials. Its own atoms' are on average that much higher, and one element's may be several times that, which would shift the heats.", "Relaxing moves the nearest atoms: 2 Mn by 0.03 Å inwards on average; 10 Cu by 0.03 Å outwards on average. By the cell's stress and the host's bulk modulus, each atom of Ru would swell the crystal by 1.9 Å³, or 16% of a mean atom's volume. The Ru itself has next to no moment. The cell has a net moment of 0.21 μB.", "The remaining notes are on the crystal's structure and ground state.", "In its magnetic order, a distortion strains the crystal by up to 0.5%, which is averaged out in the structure that is given."]}, "run_times": {"this_property": ["Choice of a supercell: 2 s on 16 vCPUs (AMD EPYC).", "r²SCAN single point, 11 runs (spin-polarised): from 27 s (16 atoms, 800 k-points) to 12 min (64 atoms, 200 k-points) on 16 vCPUs (AMD EPYC), summing to 32 min.", "r²SCAN relaxation in a fixed cell, 2 runs (64 atoms, 3×3×3 k-mesh, spin-polarised): 5.8 min (3 steps) and 7.6 min (4 steps) on 16 vCPUs (AMD EPYC).", "r²SCAN single point, 4 runs (64 atoms, spin-polarised): from 2.6 min (3×3×3 k-mesh) to 16 min (200 k-points) on 16 vCPUs (AMD EPYC), summing to 25 min.", "r²SCAN relaxation in a fixed cell, 6 runs (64 atoms, 3×3×3 k-mesh, spin-polarised): from 56 s (2 steps) to 3.5 min (4 steps) on 16 vCPUs (AMD EPYC), summing to 11 min.", "Together these used 22 vCPU-hours.", "Its runs, timed or not, include those on the perfect crystal, but not any shared ones behind its elements' energies and its competing phases."]}}